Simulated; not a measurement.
{"formula": "Sn2TeSe", "space_group": "R3m", "property": "surface energy and work function", "of": {"face": "(1 0 -1 1)", "terminations": ["Sn, with Se at 1.53 Å beneath it as cut", "Sn, with Te at 0.80 Å beneath it as cut"]}, "method": {"name": "r²SCAN+rVV10 on a slab", "program": "dft", "known_error": "In our r²SCAN tests, work functions were 0.2 eV too low on average and up to 0.7 (37 faces of 16 crystals), and five elements' mean surface energies within 21% of measurement; compounds' are untested."}, "notes": ["The surface stress is rough: in our test on one face of a metal, it went from 0.8 to 1.9 N/m with the mesh and the thickness.", "Layers, chains or molecules can stay where the learned potential left them, with forces under the limit, so the outer atoms' moves are unsure.", "The cut breaks 5.8 Sn–Se (2.84 to 3.31 Å) and 5.8 Sn–Te (2.96 Å) bonds per nm², besides 2.9 Sn–Te (3.65 Å) contacts, for the two new faces together.", "The slab's two sides differ, so its energy and stress are their means, and any pair of numbers is in the order of the terminations.", "The slab is bare and stoichiometric. A learned potential (PET-OMat) chose its cut and starting positions, from which r²SCAN+rVV10 relaxed it, with its middle held. A reconstruction may have been missed, and no other thickness was tried.", "The values leave out spin–orbit coupling."], "caution": "The crystal's structure or ground state is in some doubt; see the notes after the results.", "structure": {"cell": {"a": 4.202, "c": 24.507}, "sites": [["Sn", "3a", 0, 0, 0], ["Sn", "3a", 0, 0, 0.1809], ["Te", "3a", 0, 0, 0.4027], ["Se", "3a", 0, 0, 0.5747]], "relaxed_in": "r²SCAN+rVV10", "starting_structure": "a calculated one from the Alexandria database", "slab": {"atoms": 16, "thickness_A": 14.4, "surface_cell": {"a": 4.2, "b": 8.52, "gamma": 104.3}}}, "values": {"mean_surface_energy_J_per_m2": 0.46, "work_function_eV": [4.04, 4.73], "mean_tensile_surface_stress_averaged_over_directions_N_per_m": 0.6, "outer_atoms_move_out_from_slab_middle_A": [{"Sn": -0.39}, {"Sn": -0.26}]}, "ground_state": {"method": "r²SCAN+rVV10", "program": "dft", "energy_above_hull_meV_per_atom": 86, "magnetic_order": "none"}, "notes_on_the_results": {"notes": ["Another cut of this face gives 0.43 J/m², as the mean of its two sides.", "The remaining notes are on the crystal's structure and ground state.", "Another structure of this formula, one from Alexandria in space group R-3m, lies 54 meV per atom below the crystal.", "The ground state's bands, in r²SCAN+rVV10, touch or overlap only slightly, and that functional can close a real gap."]}, "run_times": {"this_property": ["The learned potential PET-OMat, first guess at the structure, which DFT may not use (4 atoms): 11 s on 4 vCPUs (AMD EPYC).", "The learned potential PET-OMat, screening and relaxations of candidate slabs, 3 runs (at most 112 atoms): from 23 s (1 face) to 2.8 min (13 faces) on 16 vCPUs (AMD EPYC), summing to 4.0 min.", "r²SCAN+rVV10 relaxation in a fixed cell, 6 runs (cell with vacuum): from 9 s (8 atoms, 81 k-points, 5 steps) to 6.3 min (40 atoms, 18 k-points, 11 steps) on 16 vCPUs, summing to 12 min.", "r²SCAN+rVV10 single point, 6 runs: from 33 s (8 atoms, 988 k-points) to 66 s (40 atoms, 39 k-points, cell with vacuum) on 16 vCPUs (AMD EPYC), summing to 4.3 min.", "r²SCAN+rVV10 single point, 5 runs: from 12 s (8 atoms, 169 k-points, cell with vacuum) to 2.8 min (4 atoms, 1,794 k-points) on 4 vCPUs, summing to 5.2 min.", "r²SCAN+rVV10 single point with band energies, 3 runs (cell with vacuum): from 2.5 min (20 atoms, 78 k-points, bands at 24 k-points) to 3.6 min (40 atoms, 39 k-points, bands at 15 k-points) on 16 vCPUs (Intel Xeon), summing to 9.2 min.", "Together these used 8.3 vCPU-hours.", "These runs were for 6 cuts of its faces together."]}}